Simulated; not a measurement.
{"formula": "Ce5Hf2O12", "space_group": "C2/m", "property": "plasma frequency and Fermi velocity", "method": {"name": "r²SCAN+U (U = 1 eV on Ce)", "program": "The DFT code and BoltzTraP2 26.3.1", "known_error": "In our tests on 28 metals, its plasma frequencies missed the measured ones by 13% in the median and were mostly too high, most of all in the magnets Fe and FeSn, at 1.7 and 2.6 times the measured."}, "notes": ["BoltzTraP2 interpolated the bands from 1015 irreducible k-points. The sums over the Fermi surface are at 300 K, without spin–orbit coupling, averaged over magnetic domains. The plasma frequency is Drude's, unscreened. All electrons are taken to have one mean free path λ, which isn't calculated. Correlations that make electrons heavier are left out.", "These figures depend on the U, and this method can leave a real Mott insulator metallic.", "These are the figures of the magnetic order that is given, and can change much with that order.", "Where Ce's 4f states lie at the Fermi level, their correlation can make the real velocity and plasma frequency far lower.", "The remaining notes are on the crystal's structure and ground state.", "r²SCAN+U can choose the wrong magnetic order, or give one to a crystal that really has none."], "caution": "Some of these results are doubtful; see the notes after them.", "values": {"plasma_frequency_eV": 0.24, "rms_fermi_velocity_1e5_m_per_s": 0.17, "resistivity_times_mean_free_path_1e-16_ohm_m2": 173, "lowest_plasma_frequency_eV": 0.16, "highest_plasma_frequency_eV": 0.3, "resistivity_times_mean_free_path_along_best_axis_1e-16_ohm_m2": 108, "resistivity_times_mean_free_path_along_worst_axis_1e-16_ohm_m2": 322, "spin_polarisation_of_current_percent": 100}, "structure": {"cell": {"a": 12.891, "b": 6.189, "c": 7.562, "beta": 106.95}, "sites": [["Ce", "2a", 0, 0, 0], ["Ce", "4i", 0.3041, 0, 0.1407], ["Ce", "4i", 0.3039, 0, 0.6636], ["Hf", "4h", 0, 0.2435, 0.5], ["O", "4i", 0.0017, 0, 0.3168], ["O", "4i", 0.4983, 0, 0.685], ["O", "8j", 0.1558, 0.2488, 0.0732], ["O", "8j", 0.1666, 0.2704, 0.5873]], "relaxed_in": "r²SCAN+U (U = 1 eV on Ce)", "starting_structure": "a calculated one from the Alexandria database"}, "ground_state": {"method": "r²SCAN+U", "program": "dft", "energy_above_hull_meV_per_atom": 32, "magnetic_order": "ferromagnetic", "kind_of_order_is_decided_in_this_method": false}, "notes_on_the_results": {"notes": ["The plasma frequency is 0.30 eV along c, 0.22 along b and 0.16 normal to the bc plane, with a root mean square of 0.24.", "The resistivity times λ is 108 × 10⁻¹⁶ Ω m² along c, 200 along b and 322 normal to the bc plane, with a harmonic mean of 173.", "The mean plasma frequency is 0.24 eV for the majority spin and 0.00 eV for the minority spin, which add in squares. In these sums the two spins have 1.14 and 0.00 states per eV and atom. With one relaxation time, the current's spin polarisation is 100%, in favour of the majority spin.", "A plasma frequency under 0.2 eV may be mostly the k-mesh's noise.", "The remaining notes are on the crystal's structure and ground state.", "The magnetic order is undecided, since the lowest states are too close to rank with confidence.", "The crystal comes out as a metal with its U, which suits insulators: a U favours moments, and an order of charges or orbitals that would open a gap can be missed."]}, "run_times": {"this_property": ["r²SCAN+U single point with band energies, 6 runs (19 atoms, 336 k-points, spin-polarised): from 8.0 min (bands at 379 k-points) to 19 min (bands at 507 k-points) on 16 vCPUs, summing to 79 min.", "BoltzTraP2, band interpolation and Boltzmann transport, 3 runs (19 atoms, 5 bands): from 3 s (141 irreducible k-points) to 5 s (1,015 irreducible k-points) on 4 vCPUs (AMD EPYC), summing to 11 s.", "Together these used 21 vCPU-hours."]}}